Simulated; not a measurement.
{"formula": "RbLiThO3", "space_group": "Cmcm", "property": "electric field gradients and quadrupole couplings", "method": {"name": "r²SCAN", "program": "dft", "known_error": "In our tests on 74 crystals, 83 quadrupole couplings of various elements lay typically 10% from the measured ones, and within 25% four times in five, though small ones can be far off."}, "notes": ["The gradients are for atoms at rest. Vzz is the tensor's principal value of largest size. A coupling is the size of eQVzz/h, for the isotope's tabulated quadrupole moment Q (Stone, IAEA, INDC(NDS)-0833, 2021). A site's number counts its element's sites in the structure's order.", "Spin–orbit coupling is left out, which can move the gradients at and beside Th. In our tests it moved some heavy elements' by next to nothing, and Bi's in Bi₂Se₃ by over half.", "We haven't compared a gradient at Th with measurement, so the known error doesn't cover it.", "The remaining notes are on the crystal's structure and ground state.", "The gap in r²SCAN is typically 20 to 30% too narrow, by our tests.", "With spin–orbit coupling a gap in r²SCAN is usually too narrow, so it needn't be nearer the real one than the gap without."], "caution": "Some of these results are doubtful; see the notes after them.", "structure": {"cell": {"a": 3.674, "b": 12.305, "c": 9.233}, "sites": [["Rb", "4c", 0, 0.2645, 0.25], ["Li", "4c", 0, 0.5443, 0.25], ["Th", "4a", 0, 0, 0], ["O", "4c", 0, 0.9629, 0.25], ["O", "8f", 0, 0.3937, 0.5614]], "relaxed_in": "r²SCAN", "starting_structure": "a calculated one from the Alexandria database"}, "values": {"sites": {"Rb": {"Vzz_1e21_V_per_m2": 3.3, "asymmetry": 0.25, "isotope": "87Rb", "quadrupole_coupling_size_MHz": 10.7, "highest_NQR_line_MHz": 5.39}, "Li": {"Vzz_1e21_V_per_m2": -0.174, "asymmetry": 0.5, "Vzz_axis": "along c", "isotope": "7Li", "quadrupole_coupling_size_MHz": 0.168, "highest_NQR_line_MHz": 0.088}, "Th": {"Vzz_1e21_V_per_m2": 62.2, "asymmetry": 0.5, "isotope": "229Th", "quadrupole_coupling_size_MHz": 4679, "highest_NQR_line_MHz": 1344}, "O1": {"Vzz_1e21_V_per_m2": -2.53, "asymmetry": 0.06, "isotope": "17O", "quadrupole_coupling_size_MHz": 1.57, "highest_NQR_line_MHz": 0.47}, "O2": {"Vzz_1e21_V_per_m2": 1.45, "asymmetry": 0.87, "isotope": "17O", "quadrupole_coupling_size_MHz": 0.896, "highest_NQR_line_MHz": 0.242}}}, "ground_state": {"method": "r²SCAN", "program": "dft", "energy_above_hull_meV_per_atom": 44, "magnetic_order": "none"}, "notes_on_the_results": {"notes": ["Where the asymmetry is near 1, Vzz's sign and axis say little."]}, "run_times": {"this_property": ["r²SCAN single point with electric field gradients (12 atoms, 180 k-points): 25 s on 4 vCPUs (Intel Xeon)."]}}